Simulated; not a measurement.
{"formula": "ScRh2Sb2", "space_group": "Pmmn", "property": "Mössbauer parameters", "of": {"nucleus": "121Sb"}, "method": {"name": "r²SCAN", "program": "dft", "known_error": "In our tests its isomer shifts missed 16 measured ones by 0.5 mm/s on average, and its quadrupole couplings missed 83 measured ones of various elements, three of them Sb's, by 10% in the median."}, "notes": ["The parameters are for atoms at rest. Velocities are for the γ ray of 37.13 keV. The coupling is eQVzz, for the ground level's tabulated quadrupole moment Q of −543 mb (Stone, IAEA, INDC(NDS)-0833, 2021). A site's number counts its element's sites in the structure's order.", "The isomer shift is against InSb, from the density at the nucleus by a straight line that is fitted to the measured shifts of 16 sites. In our tests that line put InSb itself at +0.47 mm/s, and not at zero. How well it ranks similar crystals hasn't been tested.", "Spin–orbit coupling is left out, which can move the gradients at and beside Sb. In our tests it moved some heavy elements' by next to nothing, and Bi's in Bi₂Se₃ by over half."], "structure": {"origin_choice": 2, "cell": {"a": 4.262, "b": 4.587, "c": 10.022}, "sites": [["Sc", "2a", 0.25, 0.25, 0.1784], ["Rh", "2b", 0.25, 0.75, 0.3419], ["Rh", "2b", 0.25, 0.75, 0.972], ["Sb", "2a", 0.25, 0.25, 0.4858], ["Sb", "2a", 0.25, 0.25, 0.8309]], "relaxed_in": "r²SCAN", "starting_structure": "a calculated one from the Alexandria database"}, "values": {"sites": {"Sb1": {"isomer_shift_mm_per_s": -0.51, "quadrupole_coupling_mm_per_s": 7.34, "Vzz_1e21_V_per_m2": -16.7, "asymmetry": 0.16, "Vzz_axis": "along c"}, "Sb2": {"isomer_shift_mm_per_s": 2.12, "quadrupole_coupling_mm_per_s": -3.74, "Vzz_1e21_V_per_m2": 8.53, "asymmetry": 0.41, "Vzz_axis": "along c"}}, "mean_isomer_shift_mm_per_s": 0.8}, "ground_state": {"method": "r²SCAN", "program": "dft", "energy_above_hull_meV_per_atom": 96, "magnetic_order": "none"}, "notes_on_the_results": {"notes": ["By Löwdin's projections, Sb1's valence shell holds 1.66 s and 3.26 p electrons, of which the p orbital along the axis of Vzz holds 1.22 electrons, and the two across it 1.02 each on average; Sb2's valence shell holds 1.54 s and 3.57 p electrons, of which the p orbital along the axis of Vzz holds 1.13 electrons, and the two across it 1.22 each on average. These counts move charge from anions to cations, so they compare only between sites with like neighbours, and to about 0.03 electron. In our tests an imbalance of under 0.2 electron followed the gradient poorly. In a few test crystals an s electron was worth about −19 mm/s of shift, and a p electron +1."]}, "run_times": {"this_property": ["r²SCAN single point with electric field gradients, 2 runs (10 atoms): 14 s (2,028 k-points) and 14 s (960 k-points) on 16 vCPUs (AMD EPYC).", "r²SCAN single point (10 atoms, 432 k-points): 26 s on 4 vCPUs (AMD EPYC).", "Together these used 9.2 vCPU-minutes."]}}